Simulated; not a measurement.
{"material": "Ti₃AlC₂ on AlGaN₂(10-10)", "family": "contacts to nitride semiconductors", "design": {"semiconductor": "AlGaN2", "face": "(10-10)", "contact": "Ti3AlC2"}, "name": "Ti₃AlC₂ on AlGaN₂(10-10)", "semiconductor": "AlGaN2", "semiconductor_face": "(10-10)", "contact": "Ti3AlC2", "contact_structure": "MAX phase", "contact_space_group": "P6_3/mmc", "spin": "none, so any magnetic order is left out", "terminating_element": null, "segregated_element": null, "method": "Periodic cells of alternating semiconductor and contact, each with two interfaces and its own orientation of the contact, which takes the strain. The learned potential PET-MAD chose each cell's endings and arrangement. Our DFT code then relaxed all but the semiconductor's middle in r²SCAN (PAW, 480 eV). A barrier joins r²SCAN's Fermi level to the bulk's HSE06 band edges through the electrostatic potential in that middle, with spin–orbit coupling in the valence edge. It is the named face's, and the interface energy is the mean of that face's and the opposite one's. The interface energy is against the bulk semiconductor and the strained contact, whose strain energy is the learned potential's, at the chemical potentials given, which are in the middle of any range that is left free, and against the pure element for any added atoms. That with no reservoir has each cell at the potentials that favour it least, of those that the two crystals allow with the difference between the two mixed elements held as given. A relaxation has settled once its forces are under 0.12 eV/Å and the next step promises under 0.03 eV, or once they are under 0.35 eV/Å and two steps have gained under 0.03 eV.", "check_against_measurements": {"summary": "This method failed its comparison with measurements on such contacts. Against published electron barriers of 13 contacts on GaN and AlN, it was 1.16 eV off (root mean square), though studies of n-type and p-type layers differ by more than that among themselves. Within one study, the difference between two contacts was 1.00 eV off, which is worse than the 0.42 eV of predicting none. AlGaN₂, BN, most compounds and interface energies are unchecked. That comparison came before the search was made to favour stoichiometric faces, and a rerun of most of its cases was still worse than predicting none. The calculated gaps of GaN and AlN are 3.15 and 5.61 eV, against a measured 3.43 (Liu et al., MRS Proceedings) and 6.02 (Physical Review B 82, 075208, 2010). So these values are this method's, and aren't known to be a real contact's.", "properties": {}}, "notes": ["this face is nonpolar, but the ordered crystal's two sides differ, so the barrier is one side's, and is rough, as the potential's slope in the semiconductor's middle is followed in a straight line to the face", "every interface is clean and at 0 K; the search lets the outer 3 to 4 Å of each crystal mix, which for a reactive metal can take up most or all of the contact, as that may be only 11 Å thick", "the search is short and can miss the lowest arrangement, and the barriers have no image lowering or band bending", "the k-mesh is shifted to leave out the zone's centre, so states at a band's very edge aren't sampled; a negative barrier means that the Fermi level lies in the band, and its size is rough", "VASP supplied the band edges' small steps from the k-mesh to the true extrema, and the spin–orbit shift", "the two mixed elements' chemical potentials differ as the energies of formation of AlN and GaN do, or as nearly as the contact allows", "in choosing the cells, any more or less N than a stoichiometric face has was priced at whichever end of the semiconductor's range of chemical potentials favours it least", "AlGaN₂ is an ordered crystal, which stands for the alloy with equal parts"], "caution": "Some of these results are doubtful; see the notes after them.", "electron_barrier_eV": 1.74, "hole_barrier_eV": 2.44, "hse06_band_gap_eV": 4.18, "interface_energy_J_per_m2": -1.91, "interface_energy_with_no_reservoir_J_per_m2": -0.94, "values_are": "means over the cells", "cells_without_a_result": 0, "barrier_standard_error_eV": 0.27, "barrier_standard_error_is": "from the 0.27 eV by which such a contact's cells usually scatter", "chemical_potentials_against_the_elements_eV": {"Al": -2.6, "Ga": -0.65, "N": -0.65, "Ti": -0.49, "C": -0.74}, "cells": [{"contact_face": "(0001)", "contact_strains_percent": [2.5, -4.1], "area_angstrom2": 32.1, "formula": "C16Al20Ga16N34Ti24", "electron_barrier_eV": 1.74, "hole_barrier_eV": 2.44, "interface_energy_J_per_m2": -1.91, "rough_electron_barrier_at_the_opposite_face_eV": 1.45, "k_mesh": [6, 6, 1], "largest_force_eV_per_angstrom": 0.093, "relaxation_settled": true, "thickest_mixed_layer_angstrom": 0.0, "contact_atoms": 44, "contact_atoms_over_3.6_angstrom_from_the_semiconductors": 28, "structure_from_the_learned_potential": {"lattice_angstrom": [[3.145, 5.098, 0.0], [-3.145, 5.098, 0.0], [-0.0, 5.084, 38.553]], "species": ["Ti", "Ti", "Ti", "Ti", "C", "C", "C", "C", "Ti", "Ti", "Ti", "Ti", "N", "N", "Ga", "Ga", "Al", "Al", "N", "N", "N", "N", "Ga", "Ga", "Al", "N", "Al", "N", "Ga", "N", "Ga", "N", "Al", "N", "Al", "N", "Ga", "N", "Ga", "N", "Al", "N", "Al", "N", "Ga", "N", "Ga", "N", "Al", "N", "Al", "N", "Ga", "N", "Ga", "N", "Al", "N", "Al", "N", "Ga", "N", "Ga", "N", "Al", "Al", "N", "N", "N", "N", "Ga", "Ga", "Al", "Al", "N", "N", "N", "N", "Ti", "Ti", "Ti", "Ti", "C", "C", "C", "C", "Ti", "Ti", "Ti", "Ti", "C", "C", "C", "C", "Ti", "Ti", "Ti", "Ti", "Al", "Al", "Al", "Al", "Ti", "Ti", "Ti", "Ti", "C", "C", "C", "C"], "cartesian_positions_angstrom": [[1.568, 5.774, -14.521], [-1.578, 5.774, -14.521], [-0.005, 8.291, -14.495], [-0.005, 3.194, -14.495], [-1.578, 7.463, -13.243], [1.568, 7.463, -13.243], [-0.005, 4.916, -13.241], [-0.005, 10.014, -13.241], [1.567, 4.19, -12.126], [-1.578, 4.19, -12.126], [-0.006, 6.579, -12.06], [-0.006, 1.481, -12.06], [1.571, 5.671, -10.627], [-1.575, 5.671, -10.627], [-1.576, 7.625, -10.236], [1.569, 7.625, -10.236], [1.574, 5.107, -8.727], [-1.572, 5.107, -8.727], [-1.572, 3.226, -8.51], [1.574, 3.226, -8.51], [0.0, 5.678, -7.79], [0.0, 0.581, -7.79], [0.001, 7.626, -7.652], [0.001, 2.529, -7.652], [0.001, 5.109, -5.915], [-0.0, 3.218, -5.884], [0.001, 0.011, -5.915], [-0.0, 8.316, -5.884], [-1.573, 2.55, -4.994], [1.573, 5.681, -4.994], [1.573, 2.55, -4.994], [-1.573, 5.681, -4.994], [1.573, 5.109, -3.178], [1.573, 3.217, -3.178], [-1.573, 5.109, -3.178], [-1.573, 3.217, -3.178], [0.0, 2.55, -2.27], [0.0, 0.584, -2.27], [0.0, 7.647, -2.27], [0.0, 5.681, -2.27], [0.0, 0.012, -0.454], [0.0, 8.314, -0.454], [0.0, 5.109, -0.454], [0.0, 3.217, -0.454], [1.573, 2.55, 0.454], [-1.573, 5.681, 0.454], [-1.573, 2.55, 0.454], [1.573, 5.681, 0.454], [-1.573, 5.109, 2.27], [-1.573, 3.217, 2.27], [1.573, 5.109, 2.27], [1.573, 3.217, 2.27], [0.0, 7.647, 3.178], [0.0, 5.681, 3.178], [0.0, 2.55, 3.178], [0.0, 0.584, 3.178], [0.0, 5.109, 4.994], [0.0, 3.217, 4.994], [0.0, 0.012, 4.994], [0.0, 8.314, 4.994], [-1.572, 2.561, 5.933], [1.572, 5.692, 5.863], [1.573, 2.561, 5.933], [-1.573, 5.692, 5.863], [1.573, 5.117, 7.625], [-1.572, 5.117, 7.625], [1.573, 3.224, 7.826], [-1.572, 3.224, 7.826], [0.0, 5.718, 8.458], [0.0, 0.621, 8.458], [0.001, 7.659, 8.788], [0.001, 2.562, 8.788], [0.002, 10.15, 10.137], [0.002, 5.052, 10.137], [0.002, 3.279, 10.754], [0.002, 8.377, 10.754], [1.574, 5.729, 10.975], [-1.571, 5.729, 10.975], [-0.0, 1.584, 12.175], [-0.0, 6.682, 12.175], [1.573, 4.053, 12.168], [-1.573, 4.053, 12.169], [0.001, 4.92, 13.365], [0.001, 10.018, 13.365], [-1.572, 7.464, 13.378], [1.574, 7.464, 13.378], [0.0, 3.203, 14.629], [0.0, 8.3, 14.629], [1.573, 5.745, 14.63], [-1.572, 5.745, 14.63], [-1.572, 4.047, 15.962], [0.0, 1.497, 15.961], [0.0, 6.594, 15.961], [1.573, 4.047, 15.962], [1.573, 7.427, 17.038], [0.0, 9.975, 17.041], [0.0, 4.878, 17.041], [-1.572, 7.427, 17.038], [-0.004, 8.261, 19.34], [1.568, 5.712, 19.34], [-1.577, 5.712, 19.34], [-0.004, 3.163, 19.34], [1.567, 7.426, 21.635], [-0.006, 9.968, 21.642], [-0.006, 4.87, 21.642], [-1.579, 7.426, 21.635], [-1.578, 4.041, 22.72], [-0.005, 1.494, 22.716], [-0.005, 6.591, 22.716], [1.568, 4.041, 22.72]]}, "structure_relaxed_in_r2scan": {"lattice_angstrom": [[3.145, 5.098, 0.0], [-3.145, 5.098, 0.0], [0.0, 5.072, 38.473]], "species": ["Ti", "Ti", "Ti", "Ti", "C", "C", "C", "C", "Ti", "Ti", "Ti", "Ti", "N", "N", "Ga", "Ga", "Al", "Al", "N", "N", "N", "N", "Ga", "Ga", "Al", "N", "Al", "N", "Ga", "N", "Ga", "N", "Al", "N", "Al", "N", "Ga", "N", "Ga", "N", "Al", "N", "Al", "N", "Ga", "N", "Ga", "N", "Al", "N", "Al", "N", "Ga", "N", "Ga", "N", "Al", "N", "Al", "N", "Ga", "N", "Ga", "N", "Al", "Al", "N", "N", "N", "N", "Ga", "Ga", "Al", "Al", "N", "N", "N", "N", "Ti", "Ti", "Ti", "Ti", "C", "C", "C", "C", "Ti", "Ti", "Ti", "Ti", "C", "C", "C", "C", "Ti", "Ti", "Ti", "Ti", "Al", "Al", "Al", "Al", "Ti", "Ti", "Ti", "Ti", "C", "C", "C", "C"], "cartesian_positions_angstrom": [[1.571, 5.797, -14.51], [-1.575, 5.797, -14.51], [-0.002, 8.317, -14.479], [-0.002, 3.22, -14.479], [-1.575, 7.483, -13.225], [1.571, 7.483, -13.225], [-0.002, 4.936, -13.229], [-0.002, 10.033, -13.229], [1.571, 4.198, -12.126], [-1.575, 4.198, -12.126], [-0.002, 6.6, -12.083], [-0.002, 1.503, -12.083], [1.571, 5.665, -10.615], [-1.574, 5.665, -10.615], [-1.574, 7.606, -10.237], [1.571, 7.606, -10.237], [1.572, 5.107, -8.737], [-1.573, 5.107, -8.737], [-1.573, 3.226, -8.508], [1.572, 3.226, -8.508], [-0.0, 5.679, -7.779], [-0.001, 0.582, -7.779], [-0.001, 7.628, -7.654], [-0.001, 2.531, -7.654], [-0.0, 5.108, -5.924], [-0.0, 3.217, -5.876], [-0.0, 0.011, -5.924], [-0.0, 8.315, -5.876], [-1.573, 2.55, -4.994], [1.573, 5.681, -4.994], [1.573, 2.55, -4.994], [-1.573, 5.681, -4.994], [1.573, 5.109, -3.178], [1.573, 3.217, -3.178], [-1.573, 5.109, -3.178], [-1.573, 3.217, -3.178], [0.0, 2.55, -2.27], [0.0, 0.584, -2.27], [0.0, 7.647, -2.27], [0.0, 5.681, -2.27], [0.0, 0.012, -0.454], [0.0, 8.314, -0.454], [0.0, 5.109, -0.454], [0.0, 3.217, -0.454], [1.573, 2.55, 0.454], [-1.573, 5.681, 0.454], [-1.573, 2.55, 0.454], [1.573, 5.681, 0.454], [-1.573, 5.109, 2.27], [-1.573, 3.217, 2.27], [1.573, 5.109, 2.27], [1.573, 3.217, 2.27], [0.0, 7.647, 3.178], [0.0, 5.681, 3.178], [0.0, 2.55, 3.178], [0.0, 0.584, 3.178], [0.0, 5.109, 4.994], [0.0, 3.217, 4.994], [0.0, 0.012, 4.994], [0.0, 8.314, 4.994], [-1.573, 2.563, 5.948], [1.573, 5.697, 5.855], [1.573, 2.563, 5.948], [-1.573, 5.697, 5.855], [1.572, 5.126, 7.629], [-1.573, 5.126, 7.629], [1.572, 3.232, 7.822], [-1.573, 3.232, 7.822], [-0.0, 5.729, 8.448], [-0.0, 0.632, 8.448], [-0.0, 7.665, 8.807], [-0.0, 2.567, 8.807], [-0.0, 10.151, 10.136], [-0.0, 5.054, 10.136], [-0.0, 3.272, 10.737], [-0.0, 8.37, 10.737], [1.572, 5.722, 10.964], [-1.573, 5.722, 10.964], [-0.001, 1.572, 12.183], [-0.001, 6.67, 12.182], [1.572, 4.052, 12.163], [-1.573, 4.052, 12.163], [-0.001, 4.916, 13.341], [-0.001, 10.014, 13.341], [-1.573, 7.458, 13.353], [1.572, 7.458, 13.353], [-0.001, 3.209, 14.596], [-0.001, 8.307, 14.596], [1.572, 5.749, 14.599], [-1.573, 5.749, 14.599], [-1.574, 4.057, 15.922], [-0.001, 1.508, 15.922], [-0.001, 6.606, 15.922], [1.572, 4.057, 15.922], [1.572, 7.435, 17.006], [-0.001, 9.981, 17.008], [-0.001, 4.884, 17.008], [-1.574, 7.435, 17.006], [-0.002, 8.234, 19.295], [1.571, 5.682, 19.294], [-1.574, 5.682, 19.294], [-0.002, 3.137, 19.295], [1.571, 7.435, 21.583], [-0.002, 9.981, 21.586], [-0.002, 4.884, 21.586], [-1.575, 7.435, 21.583], [-1.575, 4.058, 22.666], [-0.002, 1.508, 22.668], [-0.002, 6.605, 22.668], [1.571, 4.058, 22.666]]}}], "notes_on_the_results": {"notes": ["a negative interface energy may mean that the two crystals gain by reacting, or may come from where a free chemical potential was put in its range. The barrier is that of the arrangements found, and another search could give a different one", "the search could add or remove atoms at the chemical potentials given, as if from a reservoir, and the interface energy includes what that gained; had the two crystals been their only source, with pure elements left over or the alloy's proportions shifted, the same cells would give −0.94 J/m², or less if those elements reacted in turn"]}, "run_times": ["structure search with the learned potential PET-MAD (110 atoms): 589 s on 16 vCPUs (AMD EPYC).", "r²SCAN relaxation in our DFT code (110 atoms): 173 s on 16 vCPUs (AMD EPYC).", "r²SCAN single point in our DFT code (110 atoms): 333 s on 16 vCPUs (AMD EPYC)."]}